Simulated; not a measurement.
{"formula": "Nb4Ir5In", "space_group": "P4/mmm", "property": "orbital make-up of the electronic states", "method": {"name": "r²SCAN, with Löwdin's projections of the states", "program": "our DFT code", "known_error": "In our tests on 61 crystals, our DFT code and VASP agreed within 0.05 eV on a centre and 1 point on a share nine times in ten, but another choice of orbitals often changes a share by 10 to 60% of itself, and typically moves a centre by 0.1 eV, or by 0.3 for an early metal's d and 0.7 for a metal's p."}, "notes": ["Our DFT code projects the states on free atoms' orbitals, made orthogonal by Löwdin's method, and our own script averages over energy, so counts and shares are approximate.", "A shell's centre is the mean energy of the middle 80% of its filled states, over all its element's atoms, and its marks are the means around their 10% and 90% points. Its count includes its share of the bonds, so a formally empty shell has one too.", "Energies are from the Fermi level, and states are counted down to −12 eV, or −17 for Nb 4d, In 5s and In 5p. A shell may have gaps between its marks, so its centre is a mean and needn't be a level. Weight in a distant band can pull a mark far out, and the centre too.", "Densities of states are of both spins, and are converged to about 5%, except beside narrow peaks and in dips. Those at the Fermi level are averaged over about 0.1 eV, so beside a steep edge they take in its tail.", "The rest of the states lies in shells that aren't named, such as most elements' outer s, or in no orbital, as between the atoms. Most metals' empty p shells aren't projected on, so their neighbours' counts and shares take in part of that weight.", "These states are calculated without spin–orbit coupling, which would split In 5p and Ir 5d."], "structure": {"cell": {"a": 2.896, "c": 19.128}, "sites": [["Nb", "2g", 0, 0, 0.0999], ["Nb", "2g", 0, 0, 0.3001], ["Ir", "1c", 0.5, 0.5, 0], ["Ir", "2h", 0.5, 0.5, 0.1997], ["Ir", "2h", 0.5, 0.5, 0.3963], ["In", "1b", 0, 0, 0.5]], "relaxed_in": "r²SCAN", "starting_structure": "a calculated one from the Alexandria database"}, "values": {"filled_shells": {"Nb 4d": {"electrons_per_atom": 4.1, "centre_eV": -2.79, "lower_mark_eV": -5.4, "upper_mark_eV": -0.4}, "Ir 5d": {"electrons_per_atom": 7.9, "centre_eV": -3.15, "lower_mark_eV": -5.1, "upper_mark_eV": -1.1}, "In 5s": {"electrons_per_atom": 1.0, "centre_eV": -7.1, "lower_mark_eV": -10.4, "upper_mark_eV": -2.4}, "In 5p": {"electrons_per_atom": 2.2, "centre_eV": -4.64, "lower_mark_eV": -8.7, "upper_mark_eV": -1.1}}, "states_at_the_fermi_level_per_eV_per_atom": 0.7, "mean_states_per_eV_per_atom_in_ranges_from_the_fermi_level": {"−1.5 to 0 eV": 0.86, "−0.3 to 0 eV": 0.74, "0 to 0.3 eV": 0.66, "0 to 1.5 eV": 0.53}, "shares_at_the_fermi_level_percent": {"Nb 4d": 56, "Ir 5d": 31, "In 5p": 2, "the rest": 11}, "states_at_the_fermi_level_per_eV_per_atom_of_its_element": {"Nb 4d": 0.98, "Ir 5d": 0.43, "In 5s": 0.027, "In 5p": 0.12}}, "ground_state": {"method": "r²SCAN", "program": "our DFT code", "energy_above_hull_meV_per_atom": 42, "magnetic_order": "none"}, "notes_on_the_results": {"notes": ["Within 1.5 eV of the Fermi level the density of states, per eV and atom and averaged over about 0.1 eV, is highest (0.98) at −0.55 eV. Within 1.5 eV of the Fermi level it is lowest (0.40) at +1.00 eV."]}, "run_times": {"this_property": ["Our DFT code, r²SCAN single point with density of states (10 atoms, 432 k-points, 2,116-point k-mesh for the density of states): 26 s on 16 vCPUs (AMD EPYC)."]}}